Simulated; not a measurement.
{"formula": "Os2Si3", "space_group": "Pbcn", "property": "point defect", "of": {"defect": "N on Si's site", "site": ["Si", "8d", 0.1324, 0.3965, 0.397]}, "method": {"name": "r²SCAN supercell at one k-point, searched from several starting structures in PBEsol, corrected for its size, and set against HSE06's band edges", "program": "VASP 6.6.1, with our DFT code for the band edges and the permittivity, and pydefect 0.10.1 for the correction"}, "notes": ["N₂ is taken as no richer than at 1000 K and 1 bar, and all else is at 0 K.", "The remaining notes are on the crystal's structure and ground state.", "In an intermetallic compound, boride, carbide or silicide of a transition metal, the gap in r²SCAN can be too wide as well as too narrow."], "caution": "Some of these results are doubtful; see the notes after them.", "structure": {"cell": {"a": 11.188, "b": 8.963, "c": 5.591}, "sites": [["Os", "4c", 0, 0.0374, 0.25], ["Os", "4c", 0, 0.577, 0.25], ["Os", "8d", 0.2449, 0.1871, 0.2377], ["Si", "8d", 0.0742, 0.2048, 0.9427], ["Si", "8d", 0.1324, 0.3965, 0.397], ["Si", "8d", 0.1804, 0.0636, 0.5895]], "relaxed_in": "r²SCAN", "starting_structure": "a calculated one from the Materials Project"}, "values": {"host_band_gap_eV": 1.42, "stable_charges": [1, 0, -1, -3], "further_charges_may_be_stable": true, "transition_levels": [{"charges": "+1/0", "above_valence_band_eV": 0.84, "below_conduction_band_eV": 0.59}, {"charges": "0/-1", "above_valence_band_eV": 0.93, "below_conduction_band_eV": 0.49}, {"charges": "-1/-3", "above_valence_band_eV": 0.99, "below_conduction_band_eV": 0.43}], "formation_energy_with_fermi_level_at_valence_band_top_eV": {"+1": 4.03, "0": 4.86, "-1": 5.8, "-2": 6.86, "-3": 7.78}, "formation_energy_with_fermi_level_in_mid_gap_eV": 4.74, "growth_for_these_energies": {"favours_the_defect": "most", "chemical_potentials_from_elements_at_0_K_eV": {"N": -1.69, "Si": -0.74}, "in_equilibrium_with": ["solid OsSi from the Materials Project", "solid Si₃N₄ from the Materials Project"]}, "unpaired_electrons": {"+1": 0, "0": 1, "-1": 0, "-3": 0}, "capture_of_a_carrier": {"charge_before": 0, "captures": "hole", "zero_phonon_line_eV": 0.84, "relaxation_energy_eV": 0.22, "mean_phonon_energy_meV": 32, "huang_rhys_factor": null, "classical_barrier_to_nonradiative_capture_eV": 0.42, "emission_peak_if_radiative_eV": 0.61, "emission_width_at_300_K_eV": 0.27}}, "ground_state": {"method": "r²SCAN", "program": "our DFT code", "energy_above_hull_meV_per_atom": 0, "magnetic_order": "none"}, "notes_on_the_results": {"notes": ["Charges from +1 to −3 were calculated, in a supercell of 80 atoms whose images lie 10.6 Å apart. There, at one mean-value k-point, away from Γ, VASP relaxed 24 defect structures with PBEsol, and then, with r²SCAN, the best at each charge that the defect held. A relaxation stops, often at its first step in the second functional, once it is predicted to gain under 4 meV more in the first or 8 meV in the second, and that gain is counted. One that runs out of steps may have up to 50 meV left. The size correction (after Kumagai and Oba) uses a static permittivity of 43 to 65 by axis. Of three sites it is on the one that is lowest at a charge of +1, by 0.02 and 0.37 eV in PBEsol. Its other charges were started only there, and on another site its levels may differ.", "Aligned by the mean electrostatic potential, HSE06's valence-band top lies 0.29 eV below r²SCAN's, and its conduction-band bottom 0.16 eV above r²SCAN's, whose gap is 0.97 eV with the supercell's settings. These values leave out spin–orbit coupling, which narrows the ground state's gap by 0.09 eV. Unless it is said below, a deep level stays put while those edges move, so its depth changes by that edge's shift.", "The level (−1/−3) takes more than one electron at once, but there the charge −2 lies 0.07 eV higher, so near that a negative U isn't shown.", "At a charge of +1, it has 4 Os at 2.13 to 2.32 Å and 1 Si at 2.94 Å, where Si had 4 Os at 2.34 to 2.48 Å and 2 Si at 2.73 to 2.79 Å (of which 1 Si is now 2.97 Å away), and lies 0.3 Å off the site. At a charge of 0, with one unpaired electron and 62% of the atoms' spin on one N, it has 3 Os at 2.07 to 2.25 Å, where Si had 4 Os at 2.34 to 2.48 Å and 2 Si at 2.73 to 2.79 Å (of which 1 Os is now 2.73 Å away and 2 Si are now 2.93 to 3.12 Å away), and lies 0.4 Å off the site. At a charge of −1, it has 1 Si at 1.84 Å and 3 Os at 2.14 to 2.48 Å, where Si had 4 Os at 2.34 to 2.48 Å and 2 Si at 2.73 to 2.79 Å (of which 1 Os is now 3.04 Å away and 2 Si are now 3.29 to 3.57 Å away), and lies 0.9 Å off the site. At a charge of −3, it has 2 Si at 1.80 to 1.89 Å and 2 Os at 2.11 Å, where Si had 4 Os at 2.34 to 2.48 Å and 2 Si at 2.73 to 2.79 Å (of which 3 Os are now 3.03 to 3.30 Å away), and lies 1.2 Å off the site.", "At a charge of 0 the defect can capture a hole from the valence-band top, which frees 0.84 eV. The atoms then move, by 4.1 amu^½ Å in mass-weighted distance, and give 0.22 eV to phonons, so the emission peaks at 0.61 eV. Of that relaxation, 0.06 eV is the correction for the cell's size, mostly for the ions' polarisation beyond it. The motion and its forces are only those within the cell. By the forces that set off that motion, the phonons' mean energy is 32 meV, and so the Huang–Rhys factor is 7.0. That makes the band 0.20 eV wide at half its height in the cold, and 0.27 eV at 300 K. The two states' parabolas cross 0.42 eV up, which is the classical barrier to capture without light. Any error in HSE06's gap passes into these energies. Stiff modes rule the phonons' mean energy, and far softer ones the atoms' motion, so that Huang–Rhys factor can't be trusted. In our tests in GaN, this method's emission peaks were 0.15 to 0.9 eV too low.", "The charge 0 is stable by only 0.05 eV, which is within this method's error, so it may not be stable at all. Only the nearest neighbours are listed, so longer bonds may be left out.", "The remaining notes are on the crystal's structure and ground state.", "Learned potentials relaxed some other structures of this formula and put them higher, and DFT didn't calculate them, so one may still be lower."], "on_the_method": {"known_error": "Twenty donors' levels were 0.15 eV from measured ones on average, but the seven deeper than 0.1 eV were 0.4 off and the worst 1.4; formation energies were 0.5 eV off for Schottky and Frenkel pairs, nearly all in halides, and a like calculation of neutral oxygen vacancies was 0.8 eV off."}}, "run_times": {"this_property": ["Our DFT code, r²SCAN single point (40 atoms, 16 k-points): 29 s on 4 vCPUs (Intel Xeon).", "Our DFT code, HSE06 single point with band energies (40 atoms, 45 k-points, bands at 2 k-points): 3.7 min on 32 vCPUs (AMD EPYC).", "Our DFT code, r²SCAN single point with band energies (40 atoms, 32 k-points, bands at 4 k-points): 13 s on 16 vCPUs (Intel Xeon).", "Our DFT code, r²SCAN DFPT Γ-point phonons, permittivity and Born charges with their ground state (40 atoms, 54 k-points, 200-point k-mesh for the density and further k-points of its own for the field's response): 5.1 min on 16 vCPUs (AMD EPYC).", "pydefect, finite-size charge corrections, 42 runs: 1 to 4 s each on 4 vCPUs, summing to 93 s.", "Its runs, timed or not, include those on the perfect crystal, and any on an element, but not those behind its hull of competing phases."]}}